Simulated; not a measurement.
{"title": "A matched pair for the selective deposition of Ru: Ru(cymene)(chd), with BuSH as the inhibitor, on TiN(100) and on Si₃N₄", "precursor": "Ru(cymene)(chd) [(1,3-cyclohexadiene)(p-cymene)ruthenium]", "inhibitor": "BuSH [butanethiol]", "co-reactant": "H₂ [hydrogen]", "series": ["Selective deposition: each precursor, after BuSH [butanethiol], on two surfaces. The first is bare TiN(100), and the second is amorphous Si₃N₄ with 4.3 NH₂ and 4.3 NH per nm²", "Selective deposition: Ru(cymene)(chd) [(1,3-cyclohexadiene)(p-cymene)ruthenium], after each inhibitor, on two surfaces. The first is bare TiN(100), and the second is amorphous Si₃N₄ with 4.3 NH₂ and 4.3 NH per nm²"], "method": "Plane-wave PAW DFT, on periodic slabs. Learned potentials quenched any glass and proposed the poses and paths, and r²SCAN+rVV10 refined the lowest, so it gives the structures, bond lengths and charges. The other functionals' energies are single points on those structures, with hybrids only where the slab has a gap. A lower pose or path may exist, and only a few sorts of first reaction were searched. On a layer those were up to three sorts at what is left of the surface, and one attack on the inhibitor.", "known_errors": "Such calculations failed our test of whether they predict a measured selectivity. A kinetic rule, which we fixed beforehand, turned their energies into a call of growth on one surface, on the other, or with no selectivity. It was right for 22 of 50 published cases (44%), where always saying “no selectivity” is right for 25. Of the 25 selective cases it got 6 and had 3 backwards, and it called 9 of the other 25 selective. Where all the functionals agreed it was right for 19 of 38. On 24 further cases it got 11, as does that same guess. This tests the slabs, the energies and that rule together, and says nothing of any one energy's accuracy. The simpler comparisons of rates that are given here weren't tested themselves, and neither they nor the methods' agreement should be read as a forecast of whether or where a film grows. Each surface is one small, ideal patch, which is taken to stay as it is. A rate is that of the most reactive site that was found, however scarce, so a face with few such sites can seem as reactive as one with many. Steps, grain boundaries, dirt, later reactions, the precursor's decomposition in the gas and the growth of nuclei are left out, so a ratio of first steps' rates isn't a film's selectivity. This method's transition states missed our check against measurements: r²SCAN+rVV10 put 18 of 19, mostly of small molecules on silicon and metals, lower against the gas than experiments do, and was off by 0.38 eV on average (76% of their mean size, or 3.7 decades in a rate at 250 °C), and rev-vdW-DF2 by 0.30 eV (59%). A second check judged r²SCAN+rVV10's mean errors by pass marks that we fixed beforehand. Its measurements are mostly of small molecules, and its desorptions mostly of weakly bound ones, near 200 K. The 55 free-energy barriers to desorption from metals were 22% off, mostly too high, which passes, but is no better than guessing one value for all (rev-vdW-DF2 was 30% off, mostly too low, and misses). Without Au and Ag r²SCAN+rVV10's error is 32%, which would miss. The 31 on bare oxides and graphite were 18% off, which passes (rev-vdW-DF2 was 29% off, and misses). The 20 prefactors of desorption were 1.5 decades off, mostly too high, which only just passes, but is no better than guessing one value for all. The 16 free-energy barriers to a first reaction on metals were 26% off, mostly too low, which misses (rev-vdW-DF2 was 26% off, mostly too low, and misses). The 14 free-energy barriers to a layer's decomposition on metals were 51% off, mostly too high, which misses, and is no better than guessing one value for all (rev-vdW-DF2 was 50% off, and misses). The worst was four times too high, in a perfect layer that left its fragments no free site, and 3 more layers gave no value. The 10 chances that a precursor reacts at a collision were 4.2 decades off, too high in 8, which misses, and is no better than guessing one value for all (rev-vdW-DF2 was 4.0 decades off, too high in 8, and misses). About half of those references are our estimates from the dose that saturates a face, whereas the calculation is for its best site. The 12 chances that H₂ or CH₄ reacts at a collision with a metal were 1.6 decades off, too high in 12, which passes (rev-vdW-DF2 was 1.0 decades off, too high in 10, and passes). The 43 full layers' densities were 27% off, which misses. On metals the outcome was right for 42 of 43 molecules that react on heating, and 18 of 27 that leave whole, which misses. Another 5 of its slowest cases hadn't ended. No rate was checked for a precursor of Mo, Ru or Hf, on a native oxide, or for any precursor on a layer. The Si₃N₄ slab isn't in its lowest form. The values here count from the slab as it was prepared, unless they say otherwise.", "definitions": "Energies are electronic ones, in eV, with no zero-point term. A binding energy, a top and a reaction energy count from the surface and the molecule apart, and are negative where they lie lower. A reaction's top is its highest saddle, or what stands in for one, and its products may lie higher still. Its barrier is that top above the whole molecule's bound state, as it's given. No barrier was searched between that state and the gas or a path's start, so the desorption barrier is taken as the binding's size. A reaction's values are those of the site where its path was followed, and its product may lie lower at another. A table of the fastest reaction's rates takes each method's own fastest at each temperature. But on a layer each reaction's way in from the gas was followed too, and gives the top where it's the harder step. A layer's loss counts from the intact layer, with any co-reactant apart. It's that of one of the better-held molecules, so a weaker one may go sooner, and the last ones later. A method that has no value for it is given r²SCAN+rVV10's in the fates. Those and the uptakes are a freshly dosed layer's, before any co-reactant. A star marks what is bound to the surface, and ·H a molecule or ligand that has taken up a hydrogen.", "rates": {"about": "Rates are by transition-state theory, from each named method's energies on r²SCAN+rVV10's structures, with a value for each temperature. The spread is the range of the methods' logarithms. rev-vdW-DF2 and optB88-vdW are close kin, so their agreement shows little. Gases are ideal, with their translation, rigid rotation, symmetry number and spin. Calculated vibrations are r²SCAN+rVV10's harmonic ones, of the whole molecule and of the surface's light atoms that it engages. A small imaginary one counts as real, and any under 50 cm⁻¹ is raised to that. Estimated vibrations come from a rule of ours, which turns a gas's rigid motions into soft vibrations and is fitted to calculated ones, so their prefactors are only typical ones. On 919 calculated states, most of them outside that fit, it misses the free energy's thermal part by 12% on average (about 13-fold in a rate at 280 °C), and by far more with bulky ligands, so it's shifted to match a like calculated state where there is one. For a bulky precursor that is bonded or reacting on an insulator's layer, that shift instead comes from fits of ours to how tightly its structure is held, made on about 4,000 calculated states. With each face left out in turn, they miss those states' thermal part by 5% on average (about threefold in a rate at 250 °C). They're less sure in the most crowded states, and at a top that is no saddle. On a conductor's layer the same fits are used, and are less sure, since they were made on insulators. They're corrected there by half of their mean miss on the clean face, for that precursor or else for others. Every site is taken to cover 0.2 nm², to match the calculated one, to ignore its neighbours and to trap each molecule that strikes it while it's empty. Desorption follows from that by detailed balance. “At once” marks a constant over kT/h, about 10¹³ s⁻¹, where this theory fails and no spread is given. A reaction's rate is how fast an unreacted site is converted for good, if that were its only reaction. A product can fall back until its by-product leaves, or until a further step uses it up, which is assumed to take a second. Only the time that a site spends unreacted is counted, so a rate can exceed that step's. A layer's group that leaves as a molecule counts as lost only once it's in the gas. An H atom that splits off an arriving molecule on a metal is assumed not to return. The rate includes the wait for a molecule, so it can't exceed the collisions, and methods that all reach that limit may still differ on the barrier. Tunnelling, other conformers and a weakly bound molecule's free gliding are left out, so the spread isn't the whole error. These are single steps on an ideal face, and not rates of growth.", "celsius": [150, 250, 350], "pressures_Pa": {"precursor": 10, "inhibitor": 100, "co-reactant": 100}}, "surfaces": {"TiN(100)": {"is": "bare TiN(100)", "work_function_eV": {"r²SCAN+rVV10": 2.79}}, "Si₃N₄": {"is": "amorphous Si₃N₄ with 4.3 NH₂ and 4.3 NH per nm²", "note": "This is one patch of 1.2 nm² of one glass, whose sites differ from each other and from other patches'. Its top has tetrahedra that share an edge, which may be unusually reactive.", "slab's_band_edges_from_the_vacuum_eV": {"r²SCAN+rVV10": {"highest_filled": -4.53, "lowest_empty": -0.76}, "HSE06-D3(BJ)": {"highest_filled": -5.15, "lowest_empty": -0.75}}}}, "precursor_on_the_clean_surfaces": {"Si₃N₄": {"cell": "1.16 nm², 105 atoms before the gas, 1×1 k-points and 510 eV", "whole_molecule": {"held_by": "no bond or hydrogen bond, going by distances", "shortest_distances_Å": {"its H to the face's N": 2.4}, "its_most_stretched_bond": "Ru–C, by 3%", "bader_charge_of_the_bound_molecule_e": -0.01, "binding_energy_eV": {"r²SCAN+rVV10": -1.03, "rev-vdW-DF2": -0.89, "optB88-vdW": -1.21, "HSE06-D3(BJ)": -1.17, "ωB97M-V": -1.18, "spread": "0.32 eV (31%)"}, "vibrations": "calculated"}, "fastest_reaction_by_r²SCAN+rVV10_at_250_C": {"equation": "N–H* + Ru(cymene)(chd) → N–Ru(cymene)(chd·H)*", "doubts": ["Some of these results are doubtful; see the notes after them."], "sort": "addition of the face's N–H to its chd ligand and its Ru", "lengths_at_its_top_Å": {"N–H, parting": 1.46, "H–C, forming": 2.49, "Ru–N, forming": 2.06}, "bader_charge_of_the_gas's_atoms_at_its_end_e": 0.48, "reaction_energy_eV": {"r²SCAN+rVV10": -0.18, "rev-vdW-DF2": -0.07, "HSE06-D3(BJ)": -0.24, "ωB97M-V": -0.03}, "vibrations": "calculated", "log10_prefactor_per_second_at_250_C": 13.6, "notes_on_the_results": {"doubts": ["By r²SCAN+rVV10 at 250 °C its product mostly falls back, so its rate rests on the assumed further step, and would be higher if that is quicker.", "On its path the molecule comes near its periodic image, so the values include that contact."]}}, "other_reactions": [{"equation": "N–H* + Ru(cymene)(chd) → N–Ru(chd)(cymene·H)*", "doubts": ["Some of these results are doubtful; see the notes after them."], "r²SCAN+rVV10": {"reaction_energy_eV": 0.37}, "notes_on_the_results": {"doubts": ["At 250 °C its product mostly falls back.", "Its saddle is very loose, or another motion's.", "On its path the molecule comes near its periodic image, so the values include that contact."]}}, {"equation": "Ru(cymene)(chd) → Ru(cymene)* + chd", "doubts": ["Some of these results are doubtful; see the notes after them."], "r²SCAN+rVV10": {"reaction_energy_with_the_by_product_in_the_gas_eV": 2.42, "the_same_with_the_product_settled_to_a_lower_form_which_the_rates_do_not_use_eV": 1.53}, "notes_on_the_results": {"doubts": ["Another proposed path, which might be lower, came to nothing in DFT."]}}]}}, "inhibitor_on_the_clean_surfaces": {"TiN(100)": {"cell": "1.16 nm², 104 atoms before the gas, 3×3 k-points and 510 eV", "whole_molecule": {"held_by": "1 bond between its S and the face's Ti", "shortest_distances_Å": {"its S to the face's Ti": 2.68}, "bader_charge_of_the_bound_molecule_e": -0.04, "binding_energy_eV": {"r²SCAN+rVV10": -1.06, "rev-vdW-DF2": -0.93, "optB88-vdW": -1.07, "spread": "0.14 eV (13%)"}, "vibrations": "calculated", "desorption": {"log10_rate_constant_per_second": {"r²SCAN+rVV10": [6.0, 8.3, 9.8], "rev-vdW-DF2": [9.6, 10.8], "optB88-vdW": [5.9, 8.2, 9.7]}}}, "fastest_reaction_by_r²SCAN+rVV10_at_250_C": {"equation": "BuSH → SBu* + H*, by S–H scission, with the H going to the face's N", "doubts": ["Some of these results are doubtful; see the notes after them."], "sort": "scission of its S–H bond at the face's N", "lengths_at_its_top_Å": {"S–H, parting": 1.55, "H–N, forming": 1.45}, "bader_charge_of_the_gas's_atoms_at_its_end_e": -0.27, "vibrations": "calculated and estimated", "log10_prefactor_per_second_at_250_C": 13.4, "notes_on_the_results": {"doubts": ["By r²SCAN+rVV10 at 250 °C its H could return within a second, so its rate holds only if that H is carried off."]}}, "other_reactions": [{"equation": "BuSH → SBu* + H*, by S–H scission, on the face's metal atoms"}, {"equation": "BuSH → SH* + C₄H₉*"}]}, "Si₃N₄": {"cell": "1.16 nm², 105 atoms before the gas, 1×1 k-points and 510 eV", "whole_molecule": {"held_by": "1 hydrogen bond between its H and the face's N and 1 hydrogen bond between its S and the face's H", "shortest_distances_Å": {"its H to the face's N": 2.03, "its S to the face's H": 2.5}, "bader_charge_of_the_bound_molecule_e": -0.04, "binding_energy_eV": {"r²SCAN+rVV10": -0.77, "rev-vdW-DF2": -0.71, "optB88-vdW": -0.87, "HSE06-D3(BJ)": -0.88, "ωB97M-V": -0.77, "spread": "0.17 eV (22%)"}, "vibrations": "calculated", "desorption": {"log10_prefactor_per_second_at_250_C": 17.4, "log10_rate_constant_per_second": {"r²SCAN+rVV10": [9.4, 10.9, 11.9], "rev-vdW-DF2": [10.1, 11.5, 12.4], "optB88-vdW": [8.2, 9.9, 11.1], "HSE06-D3(BJ)": [8.0, 9.8, 11.0], "ωB97M-V": [9.4, 10.9, 11.9], "spread": [2.1, 1.7, 1.4]}}}, "fastest_reaction_by_r²SCAN+rVV10_at_250_C": {"equation": "NH₂* + BuSH → SBu* + NH₃", "sort": "condensation of its S–H with the face's N–H group", "lengths_at_its_top_Å": {"S–H, parting": 2.42, "H–N, forming": 1.02, "Si–S, forming": 2.84}, "reaction_energy_with_the_by_product_in_the_gas_eV": {"r²SCAN+rVV10": -0.19, "rev-vdW-DF2": -0.22, "optB88-vdW": -0.29, "HSE06-D3(BJ)": -0.34, "ωB97M-V": -0.2, "spread": "0.15 eV (79%)"}, "the_same_with_the_product_settled_to_a_lower_form_which_the_rates_do_not_use_eV": {"r²SCAN+rVV10": -0.32, "rev-vdW-DF2": -0.33, "optB88-vdW": -0.42, "HSE06-D3(BJ)": -0.46, "ωB97M-V": -0.36, "spread": "0.14 eV (44%)"}, "desorption_barrier_of_the_by_product_eV": {"r²SCAN+rVV10": 0.54, "rev-vdW-DF2": 0.51, "optB88-vdW": 0.57, "HSE06-D3(BJ)": 0.56, "ωB97M-V": 0.55, "spread": "0.06 eV (11%)"}, "vibrations": "calculated", "log10_prefactor_per_second_at_250_C": 11.6}, "other_reactions": [{"equation": "BuSH → SBu* + H*, by S–H scission, opening one of the face's Si–N bonds", "notes_on_the_results": {"doubts": ["At 250 °C its product mostly falls back."]}}]}}, "inhibitor_layers": {"TiN(100)": {"form": "a layer of C₄H₉S from BuSH, held by S–Ti bonds (BuSH → C₄H₉S* + ½ H₂)", "doubts": ["Some of these results are doubtful; see the notes after them."], "molecules_in_the_cell": 10, "molecules_per_nm2": 5.6, "bonds_to_the_face": {"S–Ti": {"for_each_molecule": 1.8, "mean_Å": 2.59}}, "share_of_the_face_hidden_from_above": 1.0, "widest_opening_from_above_Å": 0.1, "widest_opening_with_one_missing_Å": 0.3, "energy_of_adding_the_first_eV": {"r²SCAN+rVV10": -1.57, "rev-vdW-DF2": -1.33, "optB88-vdW": -1.49, "spread": "0.24 eV (15%)"}, "loss_by_heat": {"equation": "C₄H₉S* → C₄H₉* + S*", "doubts": ["Like thiolates on this face pass their alkyl to a neighbour's S, over far lower tops. No such path was calculated here, so the layer may go sooner than this.", "Some of these results are doubtful; see the notes after them."], "reaction_energy_eV": {"r²SCAN+rVV10": 2.25, "rev-vdW-DF2": 2.47, "optB88-vdW": 2.38, "spread": "0.22 eV (10%)"}, "vibrations": "calculated and estimated", "notes_on_the_results": {"doubts": ["By r²SCAN+rVV10 at 250 °C its product mostly falls back, so its rate of crossing is an upper limit on its decomposing by this path.", "A stretch of its way has no located saddle, and a higher one may lie there.", "In C₄H₉S* → C₄H₉* + S* nothing was followed to the gas. Its products lie where the path ended, which may be far above their lowest places. So the molecule may decompose nearly as fast as it crosses that top.", "The layer is crowded, in that its weakest molecule gains up to 0.6 eV less than a lone one in r²SCAN+rVV10. Any one molecule's loss can relieve that, so a fast loss may only thin the layer."]}}, "loss_by_H₂": {"equation": "C₄H₉S* + H₂ → BuSH + H* (one of its paths)", "doubts": ["Some of these results are doubtful; see the notes after them."], "vibrations": "calculated", "notes_on_the_results": {"doubts": ["A stretch of its way has no located saddle, and a higher one may lie there.", "This is of H₂'s binding. No bound state of the whole molecule was found.", "The layer is crowded, in that its weakest molecule gains up to 0.6 eV less than a lone one in r²SCAN+rVV10. Any one molecule's loss can relieve that, so a fast loss may only thin the layer."]}}, "notes_on_the_results": {"doubts": ["The program warned of the cell with 8 molecules (density in vacuum).", "The program warned of the cell with 10 molecules (density in vacuum).", "The program warned of the cell with 11 molecules (density in vacuum)."]}}, "Si₃N₄": {"height_Å": 4.0, "bonds_to_the_face": {"S–Si": {"for_each_molecule": 1.0, "mean_Å": 2.16}}, "share_of_the_face_hidden_from_above": 0.75, "widest_opening_with_one_missing_Å": 5.9, "face's_protons_left_in_the_cell": {"N–H": 9}, "energy_of_adding_the_first_eV": {"r²SCAN+rVV10": -0.42, "rev-vdW-DF2": -0.42, "optB88-vdW": -0.54, "HSE06-D3(BJ)": -0.61, "ωB97M-V": -0.45, "spread": "0.19 eV (45%)"}, "notes_on_the_results": {"doubts": ["By r²SCAN+rVV10 this form wouldn't be taken up in 100 s at 100 Pa and then stay for a second, between 100 and 300 °C, so the layer may not form."]}}}, "precursor_on_a_full_layer": {"TiN(100)": {"cell": "1.78 nm², with 300 atoms in the slab and its layer, 2×2 k-points and a cutoff of 510 eV", "whole_molecule": {"held_by": "no bond or hydrogen bond, going by distances", "shortest_distances_Å": {"its H to an inhibitor's C": 2.68}, "height_of_its_Ru_above_the_undisturbed_layer's_highest_heavy_atom_Å": 4.1, "bader_charge_of_the_bound_molecule_e": 0.0, "binding_energy_eV": {"r²SCAN+rVV10": -0.54, "rev-vdW-DF2": -0.49, "optB88-vdW": -0.75, "spread": "0.26 eV (48%)"}, "vibrations": "estimated", "desorption": {"log10_rate_constant_per_second": {"r²SCAN+rVV10": ["at once", "at once", "at once"], "rev-vdW-DF2": ["at once", "at once", "at once"], "optB88-vdW": [11.3, 12.8, "at once"]}}}, "notes_on_the_results": {"doubts": ["The search met a form of the layer that lies 0.61 eV below the one that it was given, and its energies count from that."]}}, "Si₃N₄": "It wasn't calculated, since this layer isn't shown to stay at any of these temperatures, by any of the methods."}, "precursor_on_a_layer_with_one_molecule_missing": {"TiN(100)": {"cell": "1.78 nm², with 286 atoms in the slab and its layer, 2×2 k-points and a cutoff of 510 eV", "whole_molecule": {"held_by": "no bond or hydrogen bond, going by distances", "shortest_distances_Å": {"its H to an inhibitor's H": 2.18}, "height_of_its_Ru_above_the_undisturbed_layer's_highest_heavy_atom_Å": 2.8, "bader_charge_of_the_bound_molecule_e": 0.01, "binding_energy_eV": {"r²SCAN+rVV10": -0.68, "rev-vdW-DF2": -0.61, "optB88-vdW": -0.94, "spread": "0.33 eV (49%)"}, "vibrations": "estimated", "desorption": {"log10_rate_constant_per_second": {"r²SCAN+rVV10": [12.1, "at once", "at once"], "rev-vdW-DF2": ["at once", "at once", "at once"], "optB88-vdW": [9.0, 11.0]}}}, "notes_on_the_results": {"doubts": ["The search met a form of the layer that lies 0.19 eV below the one that it was given, and its energies count from that."]}}, "Si₃N₄": "It wasn't calculated, since this layer isn't shown to stay at any of these temperatures, by any of the methods."}, "run_times": {"about": "Measured hours of all the calculations that this pair draws on, most of which other records share. A card is a GPU.", "programs": ["dft", "dft", "PET-MAD-S 1.6.0", "simple-dftd3 1.7"], "r²SCAN+rVV10": {"core_hours": 2838.4}, "rev-vdW-DF2": {"core_hours": 213.37}, "optB88-vdW": {"core_hours": 239.7}, "HSE06-D3(BJ)": {"core_hours": 33.55, "card_hours": 0.07}, "ωB97M-V": {"core_hours": 42.22, "card_hours": 0.13}, "searches, and other runs": {"core_hours": 1248.82, "card_hours": 0.33}}}